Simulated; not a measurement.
{"formula": "RbLa2CuS4", "space_group": "Cmcm", "property": "orbital make-up of the electronic states", "method": {"name": "r²SCAN+rVV10, with Löwdin's projections of the states", "program": "our DFT code", "known_error": "In our tests on 61 crystals, our DFT code and VASP agreed within 0.05 eV on a centre and 1 point on a share nine times in ten, but another choice of orbitals often changes a share by 10 to 60% of itself, and typically moves a centre by 0.1 eV, or by 0.3 for an early metal's d and 0.7 for a metal's p."}, "notes": ["Our DFT code projects the states on free atoms' orbitals, made orthogonal by Löwdin's method, and our own script averages over energy, so counts and shares are approximate.", "A shell's centre is the mean energy of the middle 80% of its filled states, over all its element's atoms, and its marks are the means around their 10% and 90% points. Its count includes its share of the bonds, so a formally empty shell has one too.", "Energies are from the valence-band top, and states are counted down to −12 eV, or −17 for Rb 4p, La 5d and S 3p. A shell may have gaps between its marks, so its centre is a mean and needn't be a level. Weight in a distant band can pull a mark far out, and the centre too.", "The shares of the highest filled and the lowest empty state are means over any states that are degenerate with them. Those within 0.3 eV can differ, since a flatter band nearby can outweigh that state.", "The rest of the states lies in shells that aren't named, such as most elements' outer s, or in no orbital, as between the atoms. Most metals' empty p shells aren't projected on, so their neighbours' counts and shares take in part of that weight.", "The d shell of La is wide enough to take in part of the neighbours' states, so its weight in the filled states can be too high.", "The f shell of La is empty in the free atom, so its count is mixed in from other states, and its weight in the filled states depends much on the projection.", "r²SCAN puts the empty f levels of La too low, so their share of the lowest empty states can be too high.", "These states are calculated without spin–orbit coupling, which would split Rb 4p.", "The remaining notes are on the crystal's structure and ground state.", "r²SCAN+rVV10 puts Cu's and Ag's filled d levels too high, so such a compound's gap is typically 0.6 to 1.1 eV too narrow, and can close."], "structure": {"cell": {"a": 4.146, "b": 14.274, "c": 14.105}, "sites": [["Rb", "4c", 0, 0.1042, 0.25], ["La", "8f", 0, 0.3654, 0.0604], ["Cu", "4c", 0, 0.8337, 0.25], ["S", "4a", 0, 0, 0], ["S", "4c", 0, 0.4225, 0.25], ["S", "8f", 0, 0.2607, 0.6154]], "relaxed_in": "r²SCAN+rVV10", "starting_structure": "a calculated one, made by putting other elements into a structure from the Materials Project or the Crystallography Open Database and relaxing it with the learned potential PET-OMat"}, "values": {"filled_shells": {"Rb 4p": {"electrons_per_atom": 6.0, "centre_eV": -10.5, "lower_mark_eV": -10.7, "upper_mark_eV": -10.4}, "La 5d": {"electrons_per_atom": 1.8, "centre_eV": null, "lower_mark_eV": null, "upper_mark_eV": -1.2}, "La 4f": {"electrons_per_atom": 0.2, "centre_eV": -1.67, "lower_mark_eV": -4.2, "upper_mark_eV": -0.3}, "Cu 3d": {"electrons_per_atom": 9.7, "centre_eV": -1.5, "lower_mark_eV": -3.1, "upper_mark_eV": -0.4}, "S 3p": {"electrons_per_atom": 4.8, "centre_eV": -2.47, "lower_mark_eV": -3.8, "upper_mark_eV": -0.9}}, "shares_within_0.3_eV_of_the_valence_band_top_percent": {"Cu 3d": 48, "S 3p": 42, "La 4f": 3, "La 5d": 3, "the rest": 3}, "shares_within_0.3_eV_of_the_conduction_band_bottom_percent": {"La 5d": 76, "S 3p": 8, "La 4f": 7, "Cu 3d": 1, "the rest": 7}, "shares_of_the_highest_filled_state_percent": {"Cu 3d": 47, "S 3p": 45, "La 4f": 3, "the rest": 4}, "shares_of_the_lowest_empty_state_percent": {"La 5d": 77, "S 3p": 8, "La 4f": 4, "Cu 3d": 2, "the rest": 9}}, "ground_state": {"method": "r²SCAN+rVV10", "program": "our DFT code", "energy_above_hull_meV_per_atom": 0, "magnetic_order": "none"}, "notes_on_the_results": {"notes": ["Part of La 5d lies far down, among the s bands, which pull its lower mark down to −12.1 eV, and can pull its centre too, which comes out at −3.71 eV, so neither is given as a value.", "The highest energy at which Rb 4p holds most of the states is −10.34 eV, and the next band begins 5.65 eV above that."]}, "run_times": {"this_property": ["Our DFT code, r²SCAN+rVV10 single point with density of states (16 atoms, 147 k-points, 784-point k-mesh for the density of states): 1.9 min on 16 vCPUs (Intel Xeon)."]}}